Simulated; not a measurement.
{"formula": "GdPd2Si2", "space_group": "I4/mmm", "property": "relaxed structure and formation energy", "method": {"name": "r²SCAN", "program": "dft", "known_error": "On alloys and other crystals with few anions or none in our tests, it missed measured formation enthalpies by 0.05 eV per atom and volumes by 1.5% on average. Its competing phases and elements may have used one too. Put on one zero, their energies agreed within 0.13 meV per atom in nine of ten, but about one magnetic run in fifty ended in another state."}, "notes": ["A learned potential took the relaxation's first steps, and DFT finished it. No distortion of lower symmetry was looked for, except any that an order of spins or orbitals brings, so the crystal may be unstable against one.", "The hull is built from a list of measured and predicted phases of these elements, in the same method. Most of those were relaxed by a learned potential and then loosely by DFT, which in a few left the potential's cell as it was.", "In our tests the cohesive energies of 22 transition metals missed by 0.4 eV per atom on average, and a compound carries its elements' errors in proportion.", "The states at the Fermi level are averaged over about 0.1 eV.", "r²SCAN can choose the wrong magnetic order in a metal."], "caution": "Some of these results are doubtful; see the notes after them.", "values": {"formation_energy_eV_per_atom": -0.954, "energy_above_hull_meV_per_atom": 0, "cohesive_energy_eV_per_atom": 5.27, "band_gap_eV": 0.0, "states_at_fermi_level_per_eV_per_atom": 0.43, "unenhanced_sommerfeld_coefficient_mJ_per_K2_per_mol_of_atoms": 1.01, "density_g_per_cm3": 8.25, "volume_Å3_per_atom": 17.17, "magnetic_order": "antiferromagnetic", "kind_of_order_is_decided_in_this_method": true, "net_moment_μB_per_formula_unit": 0.0, "dimensions_of_bonding": 3, "is_polar": false, "nearest_neighbours_Å": {"Si–Si": 2.34, "Pd–Si": 2.46, "Gd–Si": 3.17}, "neighbours": {"Gd": "8 Si at 3.17 Å and 8 Pd at 3.24 Å [2 more Si at 3.79 Å]", "Pd": "4 Si at 2.46 Å, 4 Pd at 2.94 Å and 4 Gd at 3.24 Å", "Si": "1 Si at 2.34 Å, 4 Pd at 2.46 Å and 4 Gd at 3.17 Å [1 more Gd at 3.79 Å]"}, "lowest_mixture_of_other_formulas": [{"formula": "GdPd6Si4", "space_group": "P-6m2", "share_of_atoms": 0.367, "formation_energy_eV_per_atom": -0.789, "structure_is_by_analogy": true}, {"formula": "Gd3Pd4Si4", "space_group": "Immm", "share_of_atoms": 0.367, "formation_energy_eV_per_atom": -0.962, "structure_is_by_analogy": true}, {"formula": "GdPdSi2", "space_group": "Pnma", "share_of_atoms": 0.267, "formation_energy_eV_per_atom": -0.874, "structure_is_by_analogy": true}], "energy_above_that_mixture_meV_per_atom": -79}, "structure": {"cell": {"a": 4.16, "c": 9.922}, "sites": [["Gd", "2a", 0, 0, 0], ["Pd", "4d", 0, 0.5, 0.25], ["Si", "4e", 0, 0, 0.3822]], "relaxed_in": "r²SCAN", "before_relaxation": {"source": "a calculated one from the Materials Project", "space_group": "I4/mmm", "cell": {"a": 4.158, "c": 9.944}, "sites": [["Gd", "2a", 0, 0, 0], ["Pd", "4d", 0, 0.5, 0.25], ["Si", "4e", 0, 0, 0.3826]]}}, "notes_on_the_results": {"notes": ["The formation energy is relative to ferromagnetic hcp Gd, fcc Pd (ferromagnetic in r²SCAN, unlike the real metal; the moments lower it by about 10 meV per atom) and diamond Si.", "Learned potentials relaxed some other structures of this formula and put them higher, and DFT didn't calculate them, so one may still be lower. The nearest is in space group P4/nmm, and is estimated to lie about 55 meV per atom higher.", "The relaxed crystal is itself among the listed phases, one from the Materials Project, and the Materials Project or the COD lists a sample in its space group."]}, "run_times": {"relaxation_and_ground_state": ["r²SCAN single point, 6 runs (spin-polarised): from 8 s (5 atoms, 128 k-points) to 21 s (10 atoms, 256 k-points, light settings) on 4 vCPUs, summing to 89 s.", "r²SCAN single point, 2 runs (10 atoms, spin-polarised): 11 s (256 k-points, light settings) and 15 s (576 k-points) on 16 vCPUs (AMD EPYC).", "r²SCAN relaxation (5 atoms, 512 k-points, spin-polarised, 4 steps): 16 s on 4 vCPUs (AMD EPYC).", "r²SCAN single point with band energies (10 atoms, 576 k-points, bands at 420 k-points, spin-polarised): 34 s on 16 vCPUs (AMD EPYC).", "Together these used 23 vCPU-minutes."]}}